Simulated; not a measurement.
{"formula": "BiScS3", "space_group": "P2_1/m", "property": "surface energy and band edges", "of": {"face": "(0 0 1)", "termination": "S, with Bi at 1.33 Å beneath it as cut"}, "method": {"name": "r²SCAN+rVV10 on a slab, with HSE06 for the band edges that are marked so", "program": "dft", "known_error": "In our tests on ten faces, ionisation energies were on average 0.4 eV off in HSE06 and 0.8 in r²SCAN, and up to 1.1 and 1.7 too low (MgO), and seven faces' affinities 0.3 and 0.4 eV off on average, and up to 0.9 and 1.2; the surface energy is untested."}, "notes": ["The cut breaks 8.2 Bi–S (2.87 Å) bonds per nm², for the two new faces together.", "The slab is bare and stoichiometric. A learned potential (PET-OMat) chose its cut and starting positions, from which r²SCAN+rVV10 relaxed it, with its middle held. A reconstruction may have been missed.", "The remaining notes are on the crystal's structure and ground state.", "Without spin–orbit coupling, the gap in r²SCAN+rVV10 of a compound of Pb, Bi or Po can be far wider than the real one, as it is in PbTe and Bi₂Te₃.", "With spin–orbit coupling a gap in r²SCAN+rVV10 is usually too narrow, so it needn't be nearer the real one than the gap without."], "structure": {"cell": {"a": 6.365, "b": 3.831, "c": 10.6, "beta": 103.85}, "sites": [["Bi", "2e", 0.1316, 0.25, 0.1599], ["Sc", "2e", 0.2622, 0.25, 0.5174], ["S", "2e", 0.5184, 0.25, 0.3557], ["S", "2e", 0.7262, 0.25, 0.9698], ["S", "2e", 0.9536, 0.25, 0.6301]], "relaxed_in": "r²SCAN+rVV10", "starting_structure": "a calculated one from the Alexandria database", "slab": {"atoms": 30, "thickness_A": 30.9, "surface_cell": {"a": 3.83, "b": 6.36, "gamma": 90.0}}}, "values": {"surface_energy_J_per_m2": 0.37, "ionisation_energy_eV": 5.98, "electron_affinity_eV": 4.64, "ionisation_energy_hse06_eV": 6.22, "electron_affinity_hse06_eV": 4.4, "gap_at_face_eV": 1.34, "tensile_surface_stress_averaged_over_directions_N_per_m": 0.5, "outer_atoms_move_out_from_slab_middle_A": {"S": -0.05}}, "ground_state": {"method": "r²SCAN+rVV10", "program": "dft", "energy_above_hull_meV_per_atom": 50, "magnetic_order": "none"}, "notes_on_the_results": {"notes": ["The values leave out spin–orbit coupling, which takes the crystal's gap from 1.34 to 1.05 eV, and can move both band edges."]}, "run_times": {"this_property": ["The learned potential PET-OMat, first guess at the structure, which DFT may not use (10 atoms): 11 s on 4 vCPUs (AMD EPYC).", "The learned potential PET-OMat, screening and relaxations of candidate slabs, 3 runs (at most 128 atoms): from 37 s (1 face) to 2.8 min (13 faces) on 16 vCPUs (AMD EPYC), summing to 4.3 min.", "r²SCAN+rVV10 relaxation in a fixed cell, 8 runs (cell with vacuum): from 15 s (20 atoms, 15 k-points, 7 steps) to 45 s (50 atoms, 10 k-points, 7 steps) on 16 vCPUs (AMD EPYC), summing to 4.0 min.", "r²SCAN+rVV10 single point, 9 runs (cell with vacuum): from 11 s (30 atoms, 8 k-points) to 37 s (50 atoms, 12 k-points) on 16 vCPUs (AMD EPYC), summing to 3.1 min.", "r²SCAN+rVV10 single point, 6 runs: from 13 s (10 atoms, 60 k-points) to 24 s (20 atoms, 8 k-points, cell with vacuum) on 4 vCPUs (AMD EPYC), summing to 1.7 min.", "r²SCAN+rVV10 single point with band energies, 4 runs (cell with vacuum): from 22 s (30 atoms, 24 k-points, bands at 26 k-points) to 1.8 min (50 atoms, 12 k-points, bands at 21 k-points) on 16 vCPUs (AMD EPYC), summing to 3.9 min.", "r²SCAN+rVV10 single point with band energies, 2 runs (10 atoms, bands at 1 k-point): 13 s (32 k-points) and 16 s (60 k-points) on 4 vCPUs (AMD EPYC).", "HSE06 single point with band energies (10 atoms, 60 k-points, bands at 1 k-point): 20 s on 16 vCPUs (AMD EPYC).", "HSE06 single point, 4 runs (cell with vacuum): from 2.8 min (20 atoms, 8 k-points) to 18 min (30 atoms, 8 k-points) on 16 vCPUs (AMD EPYC), summing to 37 min.", "Together these used 14 vCPU-hours.", "These runs were for 4 cuts of its faces together."]}}